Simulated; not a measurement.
{"material": "amorphous SiO₂/largely crystalline HfO₂ with an oxide layer of 50% Be and 50% Tm", "family": "dipole layers between amorphous silica and largely crystalline hafnia", "design": {"dopant": "Be", "codopant": "Tm", "share": 50}, "added_cations_1e14_per_cm2": {"Be": 3.63, "Tm": 3.63}, "method": "Learned potentials made this structure. NEP89 quenched the two films, and PET-MAD relaxed them, and then, with every mass set to 25 u, melted the middle of the stack at 5000 K, held it at 3200 K for 4.5 ps, cooled it to 1400 K in 9 ps and then to 100 K, and relaxed it. r²SCAN in our DFT code at 500 eV (PAW, Γ point, dipole correction) then relaxed it for up to 12 steps, towards 0.12 eV/Å. Atoms tagged 0 stayed where the potentials put them, and those tagged 2 moved as one body. The undoped stacks' and crystalline oxides' values were calculated beforehand in our DFT code, with the same PAW files. A threshold shift is the vacuum step of a blank, which is the same stack with a layer of HfO₂, less this stack's. The learned potential is poor for open 4f shells, so it melted Lu in place of Tm, and only the DFT relaxation tells the two apart. There Tm is trivalent, with its 4f electrons held in the core, so their levels are left out of the gap.", "check_against_measurements": "This method missed its check: for six elements, differences between mean shifts were 0.32 V off, where 0.25 was allowed and predicting no change gives 0.44. That supports a large change's direction, and not its size. The other quantities are unchecked. No measured shift was compared for Be. No measured shift was compared for Tm.", "limits": "There is no silicon channel, gate metal or fixed charge, and the layer was put at the interface by hand. The potentials have no explicit long-range electrostatics. PET-MAD's energies favour large dipoles more than r²SCAN's do, so it probably exaggerates differences between layers. The slab's free faces can set its gap. The melt's height is fixed by an assumed volume for each oxide, which the added thickness mostly repeats.", "note": "This is one small glass. Its step scatters from glass to glass by 0.6 to 1.2 V, depending on the layer, so only the mean of many is a prediction. A state's shares are as our DFT code divides it among the atoms, and another division would give other shares.", "caution": "Some of these results are doubtful; see the notes after them.", "zero_of_the_shifts": "The blank only adds HfO₂ to HfO₂, which should shift nothing, yet its vacuum step lies 0.26 ± 0.05 V from that of the stack with no layer, for an unknown cause. So the zero of these shifts is unsure by about that much, and those from the blank were mostly more negative than the measured ones. This layer's mean shift is negative from the blank and positive from the stack with no layer, so the calculation doesn't show which way it moves a threshold.", "threshold_shift_of_all_cells_V": {"mean": -0.06, "standard_error": 0.083, "cells": 127, "mean_from_the_stack_with_no_layer": 0.203}, "r2SCAN": {"vacuum_step_hafnia_less_silica_eV": -0.713, "slab_gap_eV": 4.421, "highest_filled_state_shares": {"Si": 0.0, "O": 0.94, "Hf": 0.05, "Tm": 0.0, "Be": 0.0}, "lowest_empty_state_shares": {"Si": 0.0, "O": 0.39, "Hf": 0.61, "Tm": 0.0, "Be": 0.0}, "threshold_shift_V": -1.309, "largest_force_left_eV_per_angstrom": 0.068, "dopants": {"Be": {"effective_coordination_number": 3.08, "oxygen_bond_angstrom": 1.576, "share_of_its_oxygens_on_Si": 0.55, "share_of_its_oxygens_on_Hf": 0.36}, "Tm": {"effective_coordination_number": 5.16, "oxygen_bond_angstrom": 2.189, "share_of_its_oxygens_on_Si": 0.35, "share_of_its_oxygens_on_Hf": 0.7}}, "Si_O_Si_bridges": 41, "oxygens_on_one_Si": 14, "O_O_bonds": 0}, "structure_from_the_learned_potentials": {"cell_angstrom": [10.5, 10.5, 28.0], "elements": "Si O Si O Si O Si Si O O O Si O Si O O O Si O O O O Si O Si O O O O Si O O O O O O Si Si Si Si Si O O O O O Si O O O O O O O O O Si O O O Si Si O O O Si O Si O O Si Si O O Hf Hf O O Hf O Hf O O O O Hf Hf O Hf O Hf O O Hf O O O O O Hf O Hf O O O O Hf O O O O Hf O O Hf O O Hf Hf O O Hf O Hf Hf O Hf O O O Hf O O O Hf O O O O O O Hf Hf O O Tm Be O Tm O Tm O O Be O O Be O Tm O Be O", "tags": "010100001111110111111101100110010010111010000111100000100001010011010010121221122121122112221112211121211111221211112211122212121221221222121222111111111111111111", "positions_angstrom": [[3.743, 9.258, 7.183], [4.993, 3.73, 10.76], [0.996, 9.025, 6.342], [3.48, 1.583, 10.724], [5.669, 6.847, 7.349], [3.729, 0.395, 7.397], [1.188, 6.043, 6.022], [9.689, 3.949, 5.791], [5.658, 5.588, 12.506], [0.38, 7.522, 12.541], [9.608, 3.766, 12.612], [8.69, 1.032, 9.272], [1.39, 7.752, 10.201], [1.437, 4.127, 10.634], [6.398, 7.084, 8.774], [7.08, 3.422, 12.229], [0.878, 3.063, 14.496], [2.454, 7.879, 16.609], [0.108, 4.403, 9.78], [8.611, 10.111, 10.069], [4.971, 2.038, 14.056], [1.253, 2.696, 11.547], [3.985, 4.706, 6.144], [6.336, 9.293, 11.528], [2.041, 1.023, 11.246], [5.349, 4.508, 5.218], [6.988, 3.467, 7.052], [8.822, 2.089, 10.569], [1.718, 0.415, 12.656], [10.188, 5.199, 8.457], [9.614, 4.097, 7.418], [8.635, 9.029, 12.622], [8.946, 6.193, 8.741], [3.477, 3.138, 6.382], [2.954, 7.638, 12.378], [4.702, 2.614, 8.464], [4.678, 5.368, 13.872], [6.182, 4.538, 11.407], [3.975, 2.882, 9.878], [4.295, 1.884, 7.079], [8.537, 2.614, 12.077], [2.595, 9.152, 6.034], [4.532, 5.652, 7.394], [8.241, 4.316, 5.086], [0.747, 9.041, 7.952], [2.652, 3.792, 9.63], [1.667, 7.089, 11.67], [8.149, 7.599, 10.664], [1.66, 5.434, 11.535], [8.18, 1.117, 6.047], [0.695, 7.567, 5.675], [9.844, 1.242, 8.057], [0.072, 10.287, 5.854], [0.232, 5.026, 5.205], [1.622, 10.453, 10.054], [2.716, 5.594, 5.619], [6.854, 4.629, 5.9], [5.634, 1.477, 6.267], [7.288, 1.22, 8.458], [2.942, 0.848, 15.38], [9.772, 1.103, 6.405], [7.856, 9.118, 11.147], [5.046, 8.304, 6.847], [3.22, 8.6, 8.576], [7.195, 5.167, 10.358], [7.655, 6.525, 9.605], [6.85, 6.189, 6.41], [1.751, 8.998, 9.246], [0.929, 5.877, 7.633], [10.278, 2.436, 5.607], [9.567, 7.858, 13.364], [7.044, 1.832, 6.962], [7.13, 3.601, 17.595], [3.266, 3.082, 20.902], [6.757, 2.826, 14.393], [2.017, 6.574, 22.488], [6.12, 4.829, 22.912], [6.561, 6.261, 18.088], [3.366, 10.328, 18.705], [0.87, 4.825, 22.914], [2.018, 3.077, 22.488], [4.658, 1.406, 19.237], [8.515, 3.076, 20.902], [5.715, 4.614, 14.953], [8.785, 6.469, 13.614], [9.929, 8.324, 21.384], [7.267, 3.077, 22.489], [7.213, 8.584, 18.802], [3.006, 3.138, 18.609], [0.873, 8.325, 22.908], [4.68, 8.329, 21.384], [5.794, 10.078, 21.098], [4.375, 4.793, 19.184], [5.754, 8.134, 17.485], [8.22, 4.253, 14.845], [0.872, 1.327, 22.911], [8.514, 6.58, 20.901], [6.665, 9.836, 14.497], [9.733, 8.314, 19.24], [4.86, 0.284, 15.065], [3.313, 4.83, 22.86], [8.393, 6.808, 18.845], [0.543, 6.573, 21.098], [2.283, 9.324, 17.319], [4.313, 8.302, 19.218], [6.597, 7.37, 15.785], [8.573, 10.356, 14.996], [5.047, 10.195, 17.145], [0.545, 3.077, 21.098], [3.264, 10.076, 20.9], [6.846, 1.478, 15.838], [9.93, 4.825, 21.385], [1.805, 4.83, 19.161], [9.866, 1.253, 19.269], [7.228, 5.527, 16.274], [9.914, 3.061, 17.01], [8.564, 1.33, 22.86], [2.016, 10.075, 22.485], [8.716, 10.095, 18.783], [2.151, 1.338, 18.686], [1.564, 6.824, 17.464], [9.93, 1.327, 21.384], [6.122, 1.327, 22.913], [7.266, 6.578, 22.487], [5.978, 1.902, 17.679], [3.314, 8.327, 22.859], [3.166, 6.302, 18.873], [3.314, 1.329, 22.853], [3.921, 7.185, 17.003], [8.561, 4.828, 22.857], [4.68, 4.828, 21.385], [9.459, 4.839, 19.222], [8.565, 8.328, 22.86], [8.514, 10.078, 20.903], [8.785, 2.904, 18.675], [5.794, 3.077, 21.1], [3.265, 6.577, 20.901], [6.123, 8.33, 22.911], [4.332, 2.759, 16.999], [0.541, 10.076, 21.098], [3.407, 4.469, 13.694], [4.682, 1.327, 21.382], [7.268, 10.077, 22.489], [5.793, 6.579, 21.097], [9.916, 8.816, 14.646], [1.418, 10.163, 14.603], [8.955, 4.94, 13.693], [4.192, 9.324, 13.934], [5.963, 8.256, 13.382], [8.234, 1.604, 13.327], [0.426, 4.988, 17.493], [2.084, 3.809, 16.901], [4.475, 6.889, 14.273], [0.528, 3.135, 13.054], [7.448, 1.255, 18.842], [2.175, 8.073, 15.036], [3.318, 7.906, 13.874], [9.0, 6.146, 17.014], [3.003, 3.011, 15.176], [8.489, 9.921, 16.848], [10.496, 2.412, 15.679], [10.268, 0.922, 15.283]]}, "structure_after_r2SCAN": {"cell_angstrom": [10.5, 10.5, 28.0], "elements": "Si O Si O Si O Si Si O O O Si O Si O O O Si O O O O Si O Si O O O O Si O O O O O O Si Si Si Si Si O O O O O Si O O O O O O O O O Si O O O Si Si O O O Si O Si O O Si Si O O Hf Hf O O Hf O Hf O O O O Hf Hf O Hf O Hf O O Hf O O O O O Hf O Hf O O O O Hf O O O O Hf O O Hf O O Hf Hf O O Hf O Hf Hf O Hf O O O Hf O O O Hf O O O O O O Hf Hf O O Tm Be O Tm O Tm O O Be O O Be O Tm O Be O", "tags": "010100001111110111111101100110010010111010000111100000100001010011010010121221122121122112221112211121211111221211112211122212121221221222121222111111111111111111", "positions_angstrom": [[3.743, 9.258, 7.183], [5.028, 3.724, 10.769], [0.996, 9.025, 6.342], [3.548, 1.554, 10.704], [5.669, 6.847, 7.349], [3.729, 0.395, 7.397], [1.188, 6.043, 6.022], [9.689, 3.949, 5.791], [5.869, 5.602, 12.437], [0.549, 7.416, 12.56], [9.747, 3.79, 12.496], [8.704, 1.009, 9.244], [1.412, 7.728, 10.184], [1.494, 4.106, 10.582], [6.398, 7.084, 8.774], [7.208, 3.394, 12.135], [1.089, 3.101, 14.38], [2.767, 7.86, 16.495], [0.147, 4.409, 9.767], [8.648, 10.073, 9.998], [5.208, 1.979, 13.935], [1.32, 2.66, 11.479], [3.985, 4.706, 6.144], [6.463, 9.284, 11.575], [2.107, 1.001, 11.215], [5.349, 4.508, 5.218], [6.988, 3.467, 7.052], [8.919, 2.08, 10.489], [1.831, 0.384, 12.626], [10.188, 5.199, 8.457], [9.614, 4.097, 7.418], [8.875, 9.038, 12.511], [8.946, 6.193, 8.741], [3.477, 3.138, 6.382], [3.11, 7.614, 12.267], [4.702, 2.614, 8.464], [4.874, 5.314, 13.779], [6.276, 4.497, 11.343], [4.014, 2.873, 9.885], [4.295, 1.884, 7.079], [8.678, 2.624, 11.985], [2.595, 9.152, 6.034], [4.532, 5.652, 7.394], [8.241, 4.316, 5.086], [0.747, 9.041, 7.952], [2.691, 3.758, 9.571], [1.799, 7.046, 11.624], [8.152, 7.549, 10.68], [1.786, 5.395, 11.481], [8.18, 1.117, 6.047], [0.695, 7.567, 5.675], [9.844, 1.242, 8.057], [0.072, 10.287, 5.854], [0.232, 5.026, 5.205], [1.649, 10.447, 10.025], [2.716, 5.594, 5.619], [6.854, 4.629, 5.9], [5.634, 1.477, 6.267], [7.288, 1.22, 8.458], [3.169, 0.821, 15.266], [9.772, 1.103, 6.405], [7.956, 9.1, 11.127], [5.046, 8.304, 6.847], [3.22, 8.6, 8.576], [7.228, 5.094, 10.23], [7.655, 6.511, 9.593], [6.85, 6.189, 6.41], [1.757, 8.987, 9.244], [0.929, 5.877, 7.633], [10.278, 2.436, 5.607], [9.726, 7.847, 13.308], [7.044, 1.832, 6.962], [7.468, 3.609, 17.454], [3.696, 3.073, 20.727], [6.954, 2.808, 14.299], [2.447, 6.565, 22.313], [6.551, 4.82, 22.737], [6.914, 6.281, 17.957], [3.733, 10.322, 18.548], [1.301, 4.816, 22.74], [2.448, 3.067, 22.313], [5.035, 1.397, 19.078], [8.946, 3.067, 20.727], [5.92, 4.59, 14.86], [8.875, 6.484, 13.524], [10.359, 8.315, 21.209], [7.698, 3.068, 22.314], [7.589, 8.583, 18.669], [3.383, 3.126, 18.446], [1.303, 8.316, 22.734], [5.11, 8.319, 21.209], [6.225, 10.069, 20.924], [4.773, 4.769, 18.988], [6.11, 8.151, 17.37], [8.443, 4.221, 14.723], [1.303, 1.318, 22.736], [8.945, 6.57, 20.727], [6.882, 9.797, 14.423], [10.122, 8.313, 19.055], [5.082, 0.24, 14.957], [3.744, 4.821, 22.685], [8.772, 6.817, 18.685], [0.973, 6.564, 20.924], [2.612, 9.326, 17.162], [4.716, 8.296, 19.052], [6.841, 7.33, 15.614], [8.769, 10.381, 14.862], [5.363, 10.171, 17.014], [0.976, 3.068, 20.923], [3.694, 10.067, 20.726], [7.163, 1.456, 15.702], [10.36, 4.816, 21.21], [2.186, 4.802, 19.024], [10.247, 1.25, 19.086], [7.523, 5.509, 16.156], [10.238, 3.066, 16.861], [8.995, 1.321, 22.685], [2.446, 10.066, 22.31], [9.09, 10.094, 18.621], [2.531, 1.334, 18.526], [1.899, 6.825, 17.386], [10.36, 1.318, 21.209], [6.552, 1.318, 22.739], [7.696, 6.568, 22.312], [6.341, 1.91, 17.541], [3.745, 8.318, 22.684], [3.541, 6.264, 18.718], [3.744, 1.319, 22.678], [4.249, 7.203, 16.862], [8.992, 4.819, 22.682], [5.11, 4.819, 21.21], [9.842, 4.84, 19.052], [8.995, 8.318, 22.685], [8.944, 10.069, 20.728], [9.14, 2.897, 18.534], [6.224, 3.068, 20.925], [3.695, 6.568, 20.727], [6.553, 8.32, 22.736], [4.673, 2.669, 16.796], [0.971, 10.067, 20.923], [3.659, 4.372, 13.489], [5.112, 1.318, 21.208], [7.698, 10.068, 22.314], [6.224, 6.57, 20.922], [10.082, 8.792, 14.583], [1.624, 10.111, 14.595], [9.104, 4.954, 13.568], [4.391, 9.243, 13.907], [6.18, 8.126, 13.407], [8.429, 1.598, 13.217], [0.779, 4.981, 17.336], [2.466, 3.842, 16.753], [4.595, 6.808, 14.201], [0.661, 3.149, 12.966], [7.816, 1.252, 18.691], [2.364, 7.998, 14.94], [3.491, 7.864, 13.767], [9.319, 6.128, 16.837], [3.265, 2.952, 15.025], [8.738, 9.914, 16.708], [10.725, 2.417, 15.52], [10.477, 0.934, 15.141]]}, "notes_on_the_results": {"known_limit": "Where our DFT code holds a lanthanide's 4f shell in the core, it uses pslibrary's PAW files with an added f projector. That projector was set by agreement with VASP, so a repeat in VASP isn't wholly independent. "}, "run_times": ["melt and quench of 2 cells with the learned potential PET-MAD, 64 runs (162 atoms): 2,083 to 5,245 s each on 4 vCPUs (AMD EPYC, Intel Xeon).", "r²SCAN relaxation in our DFT code, 128 runs (162 atoms): 116 to 1,040 s each on 16 vCPUs (AMD EPYC, Intel Xeon).", "HSE06 single point in our DFT code, 4 runs (162 atoms): 441 to 1,067 s each on 16 vCPUs (AMD EPYC, Intel Xeon)."]}